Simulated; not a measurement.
{"material": "YPd₃ on ZnO(10-10)", "family": "contacts to zinc oxide and gallium oxide", "design": {"semiconductor": "ZnO", "face": "(10-10)", "contact": "YPd3"}, "name": "YPd₃ on ZnO(10-10)", "semiconductor": "ZnO", "semiconductor_face": "(10-10)", "contact": "YPd3", "contact_structure": "relaxed from COD 1522384", "contact_space_group": "Pm-3m", "spin": "none, so any magnetic order is left out", "terminating_element": null, "segregated_element": null, "method": "Periodic cells of alternating semiconductor and contact, each with two interfaces and its own orientation of the contact, which takes the strain. The learned potential PET-MAD chose each cell's endings and arrangement. Our DFT code then relaxed all but the semiconductor's middle in r²SCAN (PAW, 480 eV). A barrier joins r²SCAN's Fermi level to the bulk's HSE06 band edges through the electrostatic potential in that middle, with spin–orbit coupling in the valence edge. It and the interface energy are means of the cell's two interfaces. The interface energy is against the bulk semiconductor and the strained contact, whose strain energy is the learned potential's, at the chemical potentials given, which are in the middle of any range that is left free, and against the pure element for any added atoms. That with no reservoir has each cell at the potentials that favour it least, of those that the two crystals allow. A relaxation has settled once its forces are under 0.12 eV/Å and the next step promises under 0.03 eV, or once they are under 0.35 eV/Å and two steps have gained under 0.03 eV.", "check_against_measurements": {"summary": "This method failed its comparison with measurements on such contacts. Against published electron barriers of 28 contacts on ZnO and β-Ga₂O₃, it was 0.57 eV off (root mean square), and 0.28 eV too low on average. The difference between two contacts was 0.75 eV off, which is worse than the 0.25 eV of predicting none, as it makes barriers vary with the metal far more than measured ones do. Compounds and interface energies are unchecked. That comparison came before the search was made to favour stoichiometric faces, and a rerun of most of its cases was still worse than predicting none. The calculated gaps of ZnO and β-Ga₂O₃ are only 2.50 and 4.19 eV, against a measured 3.35 (as quoted in Allen's thesis, University of Canterbury, 2008) and 4.88 (as quoted by Mock et al., Physical Review B 96, 245205, 2017), so hole barriers are probably too low. So these values are this method's, and aren't known to be a real contact's.", "properties": {}}, "notes": ["every interface is clean and at 0 K; the search lets the outer 3 to 4 Å of each crystal mix, which for a reactive metal can take up most or all of the contact, as that may be only 11 Å thick", "the search is short and can miss the lowest arrangement, and the barriers have no image lowering or band bending", "the k-mesh is shifted to leave out the zone's centre, so states at a band's very edge aren't sampled; a negative barrier means that the Fermi level lies in the band, and its size is rough", "VASP supplied the band edges' small steps from the k-mesh to the true extrema, and the spin–orbit shift", "in choosing the cells, any more or less O than a stoichiometric face has was priced at whichever end of the semiconductor's range of chemical potentials favours it least"], "caution": "Some of these results are doubtful; see the notes after them.", "electron_barrier_eV": -0.13, "hole_barrier_eV": 2.63, "hse06_band_gap_eV": 2.5, "interface_energy_J_per_m2": -0.07, "interface_energy_with_no_reservoir_J_per_m2": 0.71, "values_are": "means over the cells", "cells_without_a_result": 0, "barrier_standard_error_eV": 0.27, "barrier_standard_error_is": "from the 0.27 eV by which such a contact's cells usually scatter", "chemical_potentials_against_the_elements_eV": {"Zn": -1.64, "O": -1.64, "Y": -1.81, "Pd": -0.6}, "cells": [{"contact_face": "(100)", "contact_strains_percent": [6.9, -5.6], "area_angstrom2": 67.7, "formula": "O72Pd40Y17Zn72", "electron_barrier_eV": -0.13, "hole_barrier_eV": 2.63, "interface_energy_J_per_m2": -0.07, "rough_electron_barriers_at_the_semiconductors_upper_and_lower_faces_from_the_field_in_its_middle_eV": [-0.3, 0.04], "k_mesh": [4, 2, 1], "largest_force_eV_per_angstrom": 0.078, "relaxation_settled": true, "thickest_mixed_layer_angstrom": 3.6, "contact_atoms": 57, "contact_atoms_over_3.6_angstrom_from_the_semiconductors": 35, "structure_from_the_learned_potential": {"lattice_angstrom": [[3.239, 5.226, 0.0], [-9.716, 5.226, 0.0], [-0.136, 0.18, 40.794]], "species": ["Pd", "Pd", "Pd", "Pd", "Pd", "Pd", "Pd", "Pd", "Pd", "Pd", "Y", "Y", "Pd", "Pd", "Y", "Y", "Zn", "O", "O", "Zn", "Zn", "Zn", "Zn", "O", "O", "Y", "O", "Zn", "O", "Zn", "O", "O", "Zn", "O", "Zn", "O", "O", "Zn", "Zn", "O", "Zn", "O", "Zn", "Zn", "Zn", "O", "O", "O", "Zn", "O", "O", "O", "O", "Zn", "Zn", "Zn", "Zn", "Zn", "O", "Zn", "O", "Zn", "O", "Zn", "O", "Zn", "O", "Zn", "O", "Zn", "O", "Zn", "O", "Zn", "O", "Zn", "O", "Zn", "O", "Zn", "O", "Zn", "O", "Zn", "O", "Zn", "O", "Zn", "O", "Zn", "O", "Zn", "O", "Zn", "O", "Zn", "O", "Zn", "O", "Zn", "O", "Zn", "O", "Zn", "O", "Zn", "O", "Zn", "O", "Zn", "O", "Zn", "O", "Zn", "O", "Zn", "O", "Zn", "O", "Zn", "O", "Zn", "Zn", "Zn", "Zn", "O", "O", "O", "O", "O", "Zn", "Zn", "O", "Zn", "O", "Zn", "O", "Zn", "Zn", "O", "O", "Zn", "O", "Zn", "O", "Zn", "Zn", "O", "O", "O", "O", "Zn", "Zn", "Y", "O", "Zn", "O", "Zn", "O", "O", "Zn", "Y", "Y", "Y", "Pd", "Pd", "Pd", "Pd", "Zn", "Pd", "Pd", "Pd", "Pd", "Pd", "Pd", "Pd", "Pd", "Pd", "Pd", "Pd", "Pd", "Y", "Y", "Y", "Y", "Pd", "Pd", "Pd", "Pd", "Pd", "Pd", "Pd", "Pd", "Pd", "Pd", "Pd", "Pd", "Y", "Y", "Y", "Y"], "cartesian_positions_angstrom": [[-1.688, 2.734, -16.569], [-0.004, 5.504, -16.506], [-2.494, 6.81, -16.424], [2.481, 4.209, -16.43], [-4.201, 4.05, -16.426], [0.797, 1.473, -16.419], [-4.861, 8.13, -16.383], [-6.514, 5.513, -16.263], [-2.094, 4.685, -14.798], [-1.246, 0.951, -14.552], [0.42, 3.494, -14.549], [-3.781, 2.101, -14.393], [-6.361, 3.426, -14.32], [-6.507, 7.78, -14.235], [-4.472, 5.803, -14.096], [-8.446, 5.212, -13.87], [0.833, 5.556, -12.424], [-0.023, 3.812, -12.442], [-0.934, 6.612, -12.37], [-4.805, 7.864, -12.161], [-5.335, 3.08, -12.109], [-0.788, 2.015, -12.019], [-7.635, 7.921, -12.006], [-4.005, 5.882, -11.956], [-8.632, 6.164, -11.931], [-1.834, 5.141, -10.976], [-1.609, 2.988, -10.375], [-8.136, 5.244, -10.272], [-4.82, 8.471, -10.295], [-4.857, 5.31, -10.248], [-4.889, 3.306, -10.249], [1.71, 3.23, -10.152], [1.644, 5.171, -10.007], [-0.139, 5.727, -9.478], [-3.269, 2.5, -9.418], [-6.483, 5.849, -9.364], [-3.172, 5.834, -9.323], [0.026, 2.598, -9.294], [-3.232, 7.818, -9.279], [0.008, 0.612, -9.224], [-6.384, 7.824, -9.243], [-3.244, 3.17, -7.56], [-0.058, 5.217, -7.498], [-3.226, 5.159, -7.471], [-6.477, 5.217, -7.451], [-0.005, 3.238, -7.466], [-3.238, 8.465, -7.458], [-6.449, 8.451, -7.415], [-6.466, 10.427, -7.349], [1.571, 5.837, -6.567], [-4.839, 5.823, -6.558], [-1.636, 5.84, -6.544], [-8.074, 5.864, -6.519], [-1.639, 2.594, -6.545], [-1.607, 7.82, -6.537], [-8.102, 7.841, -6.512], [-4.827, 7.797, -6.492], [-1.619, 5.224, -4.654], [-1.622, 3.24, -4.697], [1.612, 5.237, -4.66], [1.619, 3.258, -4.669], [-4.857, 5.224, -4.657], [-4.855, 3.242, -4.691], [-8.093, 5.226, -4.639], [-4.856, 8.475, -4.665], [-3.239, 2.62, -3.74], [0.0, 5.866, -3.74], [0.0, 2.62, -3.74], [0.0, 0.64, -3.74], [-3.239, 7.846, -3.74], [-3.239, 5.866, -3.74], [-6.478, 7.846, -3.74], [-6.478, 5.866, -3.74], [0.0, 5.233, -1.87], [0.0, 3.253, -1.87], [0.0, 0.008, -1.87], [-6.478, 8.479, -1.87], [-3.239, 5.233, -1.87], [-3.239, 3.253, -1.87], [-6.478, 5.233, -1.87], [-3.239, 8.479, -1.87], [-1.619, 2.62, -0.935], [1.619, 5.866, -0.935], [1.619, 2.62, -0.935], [-8.097, 5.866, -0.935], [-4.858, 2.62, -0.935], [-1.619, 5.866, -0.935], [-4.858, 7.846, -0.935], [-4.858, 5.866, -0.935], [1.619, 5.233, 0.935], [1.619, 3.253, 0.935], [-8.097, 5.233, 0.935], [-4.858, 8.479, 0.935], [-1.619, 5.233, 0.935], [-1.619, 3.253, 0.935], [-4.858, 5.233, 0.935], [-4.858, 3.253, 0.935], [0.0, 2.62, 1.87], [0.0, 0.64, 1.87], [-6.478, 7.846, 1.87], [-6.478, 5.866, 1.87], [-3.239, 2.62, 1.87], [0.0, 5.866, 1.87], [-3.239, 7.846, 1.87], [-3.239, 5.866, 1.87], [0.0, 0.008, 3.74], [-6.478, 8.479, 3.74], [-6.478, 5.233, 3.74], [-3.239, 8.479, 3.74], [0.0, 5.233, 3.74], [0.0, 3.253, 3.74], [-3.239, 5.233, 3.74], [-3.239, 3.253, 3.74], [1.618, 2.616, 4.646], [-8.087, 5.864, 4.663], [-4.857, 7.832, 4.653], [-4.861, 5.85, 4.705], [-1.623, 2.633, 4.66], [1.614, 5.879, 4.646], [-4.855, 2.621, 4.665], [-1.62, 5.862, 4.692], [1.579, 5.221, 6.471], [-8.042, 5.19, 6.487], [-4.865, 5.2, 6.555], [-1.618, 5.231, 6.545], [-1.65, 3.252, 6.549], [1.629, 3.245, 6.534], [-4.848, 3.22, 6.568], [-4.856, 8.439, 6.557], [0.01, 0.669, 7.29], [-6.488, 7.773, 7.428], [-0.013, 2.65, 7.423], [-3.245, 5.831, 7.5], [-3.228, 7.814, 7.466], [0.015, 5.826, 7.51], [-3.235, 2.584, 7.501], [-6.484, 5.799, 7.552], [-6.476, 10.403, 9.019], [-3.224, 5.136, 9.312], [-6.515, 8.434, 9.328], [-0.033, 3.213, 9.329], [0.099, 5.19, 9.376], [-3.242, 8.404, 9.373], [-6.549, 5.161, 9.436], [-3.222, 3.158, 9.428], [-4.874, 7.71, 10.173], [-8.164, 7.749, 10.216], [-1.581, 5.808, 10.24], [1.775, 5.759, 10.261], [-8.25, 5.768, 10.272], [-4.842, 5.729, 10.329], [-1.636, 7.81, 10.336], [-1.583, 2.51, 10.332], [-6.511, 10.147, 11.841], [-5.184, 8.362, 12.012], [-1.772, 5.161, 12.017], [1.711, 3.24, 12.09], [-4.486, 5.198, 12.2], [-4.973, 3.178, 12.255], [-1.525, 3.056, 12.246], [-6.677, 7.084, 12.72], [-3.6, 8.332, 13.488], [-3.307, 2.574, 13.605], [0.183, 3.386, 13.687], [-8.177, 5.612, 14.162], [-2.485, 5.354, 14.273], [-1.185, 0.819, 14.302], [-5.179, 5.988, 14.387], [-6.991, 7.539, 15.318], [-0.217, 5.656, 15.866], [-1.76, 3.054, 16.03], [-4.909, 8.408, 16.19], [-4.194, 4.22, 16.141], [-2.523, 7.201, 16.165], [0.523, 1.624, 16.32], [2.259, 4.452, 16.326], [-6.67, 5.348, 16.473], [-2.181, 5.008, 18.093], [-1.385, 1.119, 18.335], [-7.067, 7.565, 18.226], [-6.223, 3.618, 18.453], [-3.78, 2.351, 18.19], [0.231, 3.738, 18.153], [-8.713, 4.929, 18.399], [-4.585, 6.307, 18.138], [-4.184, 4.394, 20.262], [-0.179, 5.612, 20.256], [0.66, 1.776, 20.284], [-5.056, 8.15, 20.33], [-1.762, 3.118, 20.253], [2.229, 4.26, 20.292], [-6.613, 5.69, 20.304], [-2.631, 6.833, 20.288], [-2.209, 4.98, 22.358], [-1.375, 1.052, 22.221], [-7.053, 7.594, 22.388], [-6.25, 3.675, 22.294], [-3.836, 2.373, 22.219], [0.246, 3.671, 22.329], [-8.642, 4.978, 22.308], [-4.65, 6.272, 22.412]]}, "structure_relaxed_in_r2scan": {"lattice_angstrom": [[3.239, 5.226, 0.0], [-9.716, 5.226, 0.0], [-0.124, 0.182, 40.753]], "species": ["Pd", "Pd", "Pd", "Pd", "Pd", "Pd", "Pd", "Pd", "Pd", "Pd", "Y", "Y", "Pd", "Pd", "Y", "Y", "Zn", "O", "O", "Zn", "Zn", "Zn", "Zn", "O", "O", "Y", "O", "Zn", "O", "Zn", "O", "O", "Zn", "O", "Zn", "O", "O", "Zn", "Zn", "O", "Zn", "O", "Zn", "Zn", "Zn", "O", "O", "O", "Zn", "O", "O", "O", "O", "Zn", "Zn", "Zn", "Zn", "Zn", "O", "Zn", "O", "Zn", "O", "Zn", "O", "Zn", "O", "Zn", "O", "Zn", "O", "Zn", "O", "Zn", "O", "Zn", "O", "Zn", "O", "Zn", "O", "Zn", "O", "Zn", "O", "Zn", "O", "Zn", "O", "Zn", "O", "Zn", "O", "Zn", "O", "Zn", "O", "Zn", "O", "Zn", "O", "Zn", "O", "Zn", "O", "Zn", "O", "Zn", "O", "Zn", "O", "Zn", "O", "Zn", "O", "Zn", "O", "Zn", "O", "Zn", "O", "Zn", "Zn", "Zn", "Zn", "O", "O", "O", "O", "O", "Zn", "Zn", "O", "Zn", "O", "Zn", "O", "Zn", "Zn", "O", "O", "Zn", "O", "Zn", "O", "Zn", "Zn", "O", "O", "O", "O", "Zn", "Zn", "Y", "O", "Zn", "O", "Zn", "O", "O", "Zn", "Y", "Y", "Y", "Pd", "Pd", "Pd", "Pd", "Zn", "Pd", "Pd", "Pd", "Pd", "Pd", "Pd", "Pd", "Pd", "Pd", "Pd", "Pd", "Pd", "Y", "Y", "Y", "Y", "Pd", "Pd", "Pd", "Pd", "Pd", "Pd", "Pd", "Pd", "Pd", "Pd", "Pd", "Pd", "Y", "Y", "Y", "Y"], "cartesian_positions_angstrom": [[-1.714, 2.677, -16.57], [0.007, 5.527, -16.516], [-2.495, 6.872, -16.432], [2.45, 4.183, -16.402], [-4.253, 4.017, -16.449], [0.79, 1.466, -16.407], [-4.878, 8.137, -16.35], [-6.52, 5.534, -16.23], [-2.134, 4.704, -14.942], [-1.246, 0.922, -14.559], [0.349, 3.485, -14.564], [-3.81, 2.102, -14.399], [-6.361, 3.429, -14.299], [-6.526, 7.78, -14.221], [-4.478, 5.798, -14.1], [-8.422, 5.231, -13.88], [0.827, 5.539, -12.446], [-0.134, 3.819, -12.48], [-0.923, 6.648, -12.362], [-4.788, 7.911, -12.192], [-5.337, 3.106, -12.096], [-0.778, 1.986, -11.978], [-7.577, 7.905, -11.998], [-3.961, 5.842, -11.969], [-8.606, 6.176, -11.925], [-1.807, 5.159, -10.971], [-1.604, 3.028, -10.329], [-8.136, 5.249, -10.28], [-4.819, 8.483, -10.274], [-4.85, 5.331, -10.285], [-4.888, 3.324, -10.226], [1.708, 3.267, -10.158], [1.674, 5.243, -10.158], [-0.13, 5.744, -9.451], [-3.263, 2.5, -9.427], [-6.472, 5.867, -9.37], [-3.175, 5.859, -9.317], [0.041, 2.623, -9.299], [-3.23, 7.834, -9.284], [0.018, 0.634, -9.21], [-6.398, 7.848, -9.259], [-3.243, 3.182, -7.539], [-0.049, 5.227, -7.529], [-3.217, 5.165, -7.496], [-6.471, 5.227, -7.481], [-0.001, 3.25, -7.444], [-3.238, 8.478, -7.439], [-6.448, 8.454, -7.402], [-6.469, 10.432, -7.375], [1.574, 5.842, -6.552], [-4.836, 5.828, -6.554], [-1.631, 5.845, -6.536], [-8.069, 5.865, -6.517], [-1.634, 2.597, -6.554], [-1.605, 7.824, -6.545], [-8.101, 7.843, -6.519], [-4.826, 7.802, -6.5], [-1.617, 5.224, -4.672], [-1.623, 3.241, -4.682], [1.611, 5.236, -4.674], [1.62, 3.257, -4.656], [-4.856, 5.223, -4.674], [-4.856, 3.244, -4.678], [-8.092, 5.227, -4.656], [-4.856, 8.475, -4.653], [-3.239, 2.62, -3.74], [0.0, 5.866, -3.74], [0.0, 2.62, -3.74], [0.0, 0.64, -3.74], [-3.239, 7.846, -3.74], [-3.239, 5.866, -3.74], [-6.478, 7.846, -3.74], [-6.478, 5.866, -3.74], [0.0, 5.233, -1.87], [0.0, 3.253, -1.87], [0.0, 0.008, -1.87], [-6.478, 8.479, -1.87], [-3.239, 5.233, -1.87], [-3.239, 3.253, -1.87], [-6.478, 5.233, -1.87], [-3.239, 8.479, -1.87], [-1.619, 2.62, -0.935], [1.619, 5.866, -0.935], [1.619, 2.62, -0.935], [-8.097, 5.866, -0.935], [-4.858, 2.62, -0.935], [-1.619, 5.866, -0.935], [-4.858, 7.846, -0.935], [-4.858, 5.866, -0.935], [1.619, 5.233, 0.935], [1.619, 3.253, 0.935], [-8.097, 5.233, 0.935], [-4.858, 8.479, 0.935], [-1.619, 5.233, 0.935], [-1.619, 3.253, 0.935], [-4.858, 5.233, 0.935], [-4.858, 3.253, 0.935], [0.0, 2.62, 1.87], [0.0, 0.64, 1.87], [-6.478, 7.846, 1.87], [-6.478, 5.866, 1.87], [-3.239, 2.62, 1.87], [0.0, 5.866, 1.87], [-3.239, 7.846, 1.87], [-3.239, 5.866, 1.87], [0.0, 0.008, 3.74], [-6.478, 8.479, 3.74], [-6.478, 5.233, 3.74], [-3.239, 8.479, 3.74], [0.0, 5.233, 3.74], [0.0, 3.253, 3.74], [-3.239, 5.233, 3.74], [-3.239, 3.253, 3.74], [1.618, 2.614, 4.658], [-8.087, 5.863, 4.657], [-4.856, 7.83, 4.667], [-4.861, 5.848, 4.7], [-1.623, 2.634, 4.674], [1.614, 5.881, 4.638], [-4.855, 2.62, 4.68], [-1.62, 5.862, 4.687], [1.582, 5.222, 6.475], [-8.04, 5.19, 6.496], [-4.864, 5.201, 6.568], [-1.619, 5.234, 6.557], [-1.649, 3.252, 6.55], [1.631, 3.246, 6.532], [-4.849, 3.219, 6.571], [-4.858, 8.439, 6.557], [0.011, 0.673, 7.282], [-6.49, 7.77, 7.452], [-0.01, 2.652, 7.444], [-3.246, 5.832, 7.504], [-3.231, 7.816, 7.493], [0.017, 5.831, 7.499], [-3.234, 2.586, 7.525], [-6.483, 5.798, 7.55], [-6.472, 10.404, 9.021], [-3.229, 5.153, 9.341], [-6.517, 8.429, 9.333], [-0.025, 3.218, 9.331], [0.095, 5.194, 9.387], [-3.244, 8.412, 9.382], [-6.543, 5.168, 9.466], [-3.22, 3.171, 9.429], [-4.871, 7.719, 10.212], [-8.167, 7.747, 10.256], [-1.576, 5.826, 10.234], [1.774, 5.771, 10.238], [-8.254, 5.773, 10.259], [-4.848, 5.742, 10.346], [-1.632, 7.823, 10.361], [-1.578, 2.519, 10.354], [-6.53, 10.16, 11.844], [-5.177, 8.391, 12.026], [-1.765, 5.186, 12.033], [1.719, 3.236, 12.101], [-4.442, 5.239, 12.259], [-4.959, 3.222, 12.246], [-1.504, 3.106, 12.236], [-6.657, 7.115, 12.817], [-3.582, 8.386, 13.497], [-3.284, 2.582, 13.611], [0.193, 3.424, 13.715], [-8.186, 5.632, 14.164], [-2.469, 5.356, 14.283], [-1.182, 0.819, 14.278], [-5.095, 6.092, 14.446], [-7.024, 7.498, 15.435], [-0.225, 5.662, 15.83], [-1.756, 3.056, 16.001], [-4.927, 8.401, 16.181], [-4.19, 4.179, 16.093], [-2.538, 7.214, 16.155], [0.488, 1.601, 16.32], [2.252, 4.472, 16.304], [-6.64, 5.261, 16.404], [-2.182, 5.012, 18.02], [-1.384, 1.102, 18.343], [-7.076, 7.557, 18.197], [-6.232, 3.605, 18.45], [-3.778, 2.341, 18.2], [0.234, 3.74, 18.13], [-8.696, 4.938, 18.405], [-4.607, 6.287, 18.128], [-4.194, 4.396, 20.239], [-0.188, 5.587, 20.226], [0.658, 1.782, 20.27], [-5.063, 8.133, 20.307], [-1.761, 3.15, 20.223], [2.226, 4.229, 20.265], [-6.616, 5.706, 20.291], [-2.643, 6.785, 20.252], [-2.217, 4.973, 22.377], [-1.381, 1.042, 22.148], [-7.057, 7.584, 22.382], [-6.261, 3.679, 22.234], [-3.842, 2.368, 22.156], [0.243, 3.674, 22.317], [-8.659, 4.967, 22.285], [-4.644, 6.281, 22.41]]}}], "notes_on_the_results": {"notes": ["in cell 1 one or more of the contact's atoms have at least four O neighbours, as in their oxide, which the mixed layer's thickness can miss; the barrier is that of this reacted interface", "at electron barriers under 0.37 eV the Fermi level is inside r²SCAN's own conduction band, whose electrons may hold the barrier up", "in its cell the two crystals have mixed, so the interface isn't abrupt: the barrier there is that of the mixed layer found, and not of the contact's own crystal and face, and the interface energy includes the heat of that reaction, as far as this thin cell and short search let it go", "the search could add or remove atoms at the chemical potentials given, as if from a reservoir, and the interface energy includes what that gained; had the two crystals been their only source, with pure elements left over, the same cells would give 0.71 J/m², or less if those elements reacted in turn"]}, "run_times": ["structure search with the learned potential PET-MAD (201 atoms): 995 s on 16 vCPUs (AMD EPYC).", "r²SCAN relaxation in our DFT code (201 atoms): 731 s on 16 vCPUs (Intel Xeon).", "r²SCAN single point in our DFT code (201 atoms): 1,237 s on 16 vCPUs (Intel Xeon)."]}